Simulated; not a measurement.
{"formula": "LaZn2Ge", "space_group": "P4/mmm", "property": "optical response and colour of a metal", "method": {"name": "r²SCAN", "program": "dft", "known_error": "In our tests on 21 metals, its reflectance near 633 nm missed the measured one by 4 percentage points in the median, but by 19 to 28 in copper, TiN and AuAl₂, and in an earlier test by 38 in VN."}, "notes": ["The spectrum is that of independent particles, without local fields or spin–orbit coupling. The free electrons' damping isn't calculated, but taken as 0.1 eV. The transitions between bands are smeared by 0.1 eV, and their lifetimes, which would smooth peaks and dips, are left out.", "A reflectance is a flat surface's at normal incidence, and the colour is that of its mirror reflection in daylight. They and ε are means over polarisations. The film is free-standing and has that mean ε, and the sunlight is AM1.5G. The sphere is far smaller than the wavelength, and a value for a range is a mean over photon energy.", "r²SCAN misplaces the f levels of La, so the transitions from or to them are unreliable.", "The lowest plasmon is taken as the first energy at which ε₁ rises through zero with an ε₂ under 2, or under 5 if that zero is sharp. The strongest peak of energy loss can lie far higher. Over 8 eV ε₁ often grazes zero, so the plasmon can be many eV wide, and another zero could have counted. Its energy hasn't been tested against measurement."], "values": {"unscreened_plasma_energy_of_free_electrons_eV": 5.33, "least_unscreened_plasma_energy_over_polarisations_eV": 5.23, "polarisation_of_plasmon_and_onset": "none, as they are those of the mean ε", "lowest_plasmon_eV": 13.45, "interband_onset_eV": null, "reflectance_percent": {"450 nm": 61, "550 nm": 71, "633 nm": 70, "650 nm": 70}, "permittivity_at_633_nm": {"ε1": -15, "ε2": 22}, "interband_ε2": {"0.5 eV": 29, "0.75 eV": 45, "1 eV": 46, "1.25 eV": 49, "1.5 eV": 39, "2 eV": 21, "3 eV": 8.6, "5 eV": 6.2}, "plasmonic_quality_−ε1/ε2_at_633_nm": 0.67, "colour_CIELAB": {"L*": 87, "a*": -3, "b*": 7, "C*": 7}, "sunlight_absorbed_by_an_opaque_piece_percent": 31, "daylight_through_a_10_nm_film_percent": 23, "width_of_hyperbolic_range_eV": 0.0, "absorption_of_a_small_sphere_in_water_um2_per_um3": {"400 to 700 nm": 18, "700 to 1350 nm": 3.3}, "mean_interband_ε2_from_800_to_2500_nm": 43}, "structure": {"cell": {"a": 4.333, "c": 4.622}, "sites": [["La", "1a", 0, 0, 0], ["Zn", "2e", 0, 0.5, 0.5], ["Ge", "1c", 0.5, 0.5, 0]], "relaxed_in": "r²SCAN", "starting_structure": "a guess, made by putting other elements into a known structure and scaling its cell"}, "ground_state": {"method": "r²SCAN", "program": "dft", "energy_above_hull_meV_per_atom": 334, "magnetic_order": "none"}, "notes_on_the_results": {"notes": ["The free electrons' plasma energy is 5.33 eV (5.2 across c and 5.5 along c). With the transitions between bands, the lowest plasmon lies at 13.45 eV, where the mean ε₁ rises through zero and ε₂, with the free electrons' part, is 0.45.", "Up to 8 eV, the mean ε₂ of the transitions between bands has local peaks of 49 at 1.2 eV and 6.9 at 5.4 eV. It is already over 1 at 0.3 eV, the lowest energy that is looked at, so no onset is given. A clear window, in which it stays under 1 just above the plasmon, is looked for only where the plasmon lies under 5 eV.", "The absorption of a small sphere of it in water has no strong, clear peak between 0.5 and 5 eV, but rises to 77 μm² per μm³ by 5 eV. The sphere's plasmon needs ε₁ near −3.5 and a small ε₂.", "From 0.85 eV to 1.22 eV, ε₁ is negative for one polarisation and positive for another, and that is the widest of several such stretches. But to count as hyperbolic it has to be larger in size than ε₂ in both, and no such range is 0.05 eV wide. Within that stretch it comes nearest at 1.04 eV, where ε is −11 + 48i across c and 12 + 48i along c."]}, "run_times": {"this_property": ["r²SCAN single point with independent-particle optics (4 atoms, 686 k-points, 64 bands, k·p interpolation between the k-points): 41 s on 4 vCPUs (AMD EPYC)."]}}